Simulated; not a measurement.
{"formula": "UPtIn", "space_group": "P-62m", "property": "altermagnetism and spin splitting", "method": {"name": "r²SCAN", "program": "dft", "known_error": "Its classing of a given order agreed with a second analysis for all 137 antiferromagnets in our tests, so it is as sure as the calculated order and structure."}, "notes": ["These values belong to the calculated collinear order, which may well not be the real one, and another order would have others.", "The values leave out spin–orbit coupling.", "The remaining notes are on the crystal's structure and ground state.", "A partly filled 5f shell has several states in r²SCAN, and a calculation can end in one that is up to 0.1 eV per atom above the lowest, with another gap and another ranking of the magnetic orders. In our tests, r²SCAN's volumes for metals with moments on uranium ran from 4% too small to 7% too large.", "The moments on uranium are the spins alone, without the orbital moment, which opposes the spin and is usually as large or larger. The real moments on uranium, and their order, may be quite different, and in many such metals they vanish.", "DFT can miss strong correlation in the 5f bands of uranium, so the real states at the Fermi level may be quite different.", "r²SCAN can give a metal moments that are too large, or that the real one lacks, and can choose the wrong order."], "caution": "The crystal's structure or ground state is in some doubt; see the notes after the results.", "structure": {"cell": {"a": 7.486, "c": 4.131}, "sites": [["U", "3f", 0.4148, 0, 0], ["Pt", "1a", 0, 0, 0], ["Pt", "2d", "1/3", "2/3", 0.5], ["In", "3g", 0.7507, 0, 0.5]], "relaxed_in": "r²SCAN", "starting_structure": "a calculated one from the Materials Project"}, "values": {"is_altermagnet": false, "largest_spin_moment_within_a_sphere_μB": 2.41}, "ground_state": {"method": "r²SCAN", "program": "dft", "energy_above_hull_meV_per_atom": 0, "magnetic_order": "antiferromagnetic"}, "notes_on_the_results": {"notes": ["In the calculated order, spins are opposed in 2/3 of the U–U pairs at 3.90 Å and in all at 4.13 Å. The real crystal's pattern can be another.", "It isn't an altermagnet, since a translation takes one spin's atoms to the other's, which makes the two spins' bands the same at every k-point. None of the orders that were searched is one.", "The remaining notes are on the crystal's structure and ground state.", "In its magnetic order, a distortion shifts atoms by up to 0.02 Å, which is averaged out in the structure that is given."]}}